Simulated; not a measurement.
{"formula": "Ba2Pd3As3", "space_group": "Immm", "property": "electric field gradients and quadrupole couplings", "method": {"name": "r²SCAN", "program": "dft", "known_error": "In our tests on 74 crystals, 83 quadrupole couplings of various elements lay typically 10% from the measured ones, and within 25% four times in five, though small ones can be far off."}, "notes": ["The gradients are for atoms at rest. Vzz is the tensor's principal value of largest size. A coupling is the size of eQVzz/h, for the isotope's tabulated quadrupole moment Q (Stone, IAEA, INDC(NDS)-0833, 2021). A site's number counts its element's sites in the structure's order."], "caution": "Some of these results are doubtful; see the notes after them.", "values": {"sites": {"Ba1": {"Vzz_1e21_V_per_m2": -2.28, "asymmetry": 0.09, "isotope": "137Ba", "quadrupole_coupling_size_MHz": 13.0, "highest_NQR_line_MHz": 6.51}, "Ba2": {"Vzz_1e21_V_per_m2": 4.33, "asymmetry": 0.01, "isotope": "137Ba", "quadrupole_coupling_size_MHz": 24.7, "highest_NQR_line_MHz": 12.4}, "Pd1": {"Vzz_1e21_V_per_m2": null}, "Pd2": {"Vzz_1e21_V_per_m2": null}, "Pd3": {"Vzz_1e21_V_per_m2": null}, "Pd4": {"Vzz_1e21_V_per_m2": null}, "As1": {"Vzz_1e21_V_per_m2": 16.1, "asymmetry": 0.23, "Vzz_axis": "along c (towards a neighbouring As)", "isotope": "75As", "quadrupole_coupling_size_MHz": 121, "highest_NQR_line_MHz": 61.2}, "As2": {"Vzz_1e21_V_per_m2": 22.2, "asymmetry": 0.59, "Vzz_axis": "along c (towards a neighbouring As)", "isotope": "75As", "quadrupole_coupling_size_MHz": 167, "highest_NQR_line_MHz": 88.3}, "As3": {"Vzz_1e21_V_per_m2": 9.24, "asymmetry": 0.05, "Vzz_axis": "along c (along its bonds to As and Pd)", "isotope": "75As", "quadrupole_coupling_size_MHz": 69.5, "highest_NQR_line_MHz": 34.8}}}, "structure": {"cell": {"a": 4.465, "b": 4.518, "c": 36.175}, "sites": [["Ba", "4i", 0, 0, 0.1765], ["Ba", "4j", 0.5, 0, 0.0716], ["Pd", "2a", 0, 0, 0], ["Pd", "2c", 0.5, 0.5, 0], ["Pd", "4j", 0.5, 0, 0.2504], ["Pd", "4j", 0.5, 0, 0.391], ["As", "4i", 0, 0, 0.2849], ["As", "4i", 0, 0, 0.3579], ["As", "4j", 0.5, 0, 0.4615]], "relaxed_in": "r²SCAN", "starting_structure": "a calculated one, made by putting other elements into a structure from the Materials Project or the Crystallography Open Database and relaxing it with the learned potential PET-OMat"}, "ground_state": {"method": "r²SCAN", "program": "dft", "energy_above_hull_meV_per_atom": 0, "magnetic_order": "none"}, "notes_on_the_results": {"notes": ["In 10²¹ V/m², Vzz comes out as +6.18 (asymmetry 0.05) at Pd1, +5.9 (asymmetry 0.04) at Pd2, +3.05 (asymmetry 0.34) at Pd3 and +13.4 (asymmetry 0.41) at Pd4. That isn't given as a value, since it's what is left of large parts that cancel, on which our codes have disagreed.", "By Löwdin's projections, As1's p orbital along the axis of Vzz holds 1.00 electrons, and the two across it 1.26 each on average; As2's p orbital along the axis of Vzz holds 1.00 electrons, and the two across it 1.35 each on average; As3's p orbital along the axis of Vzz holds 1.11 electrons, and the two across it 1.26 each on average. These counts move charge from anions to cations, so they compare only between sites with like neighbours, and to about 0.03 electron. In our tests such counts followed large changes of a gradient, but not always those of about 10%.", "At Ba1 and Ba2, a coarser mesh of k-points may change the gradient by up to a quarter, or by 0.04 × 10²¹ V/m² where it is small."]}, "run_times": {"this_property": ["r²SCAN single point with electric field gradients, 2 runs (16 atoms): 26 s (256 k-points) and 49 s (512 k-points) on 16 vCPUs (AMD EPYC).", "r²SCAN single point (16 atoms, 256 k-points): 34 s on 16 vCPUs (AMD EPYC).", "Together these used 29 vCPU-minutes."]}}